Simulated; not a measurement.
{"formula": "GdC2", "space_group": "I4/mmm", "property": "relaxed structure and ground state", "method": {"name": "LAK", "program": "VASP 6.6.1", "in_general": "The crystal is relaxed with density functional theory in VASP, a plane-wave PAW code, using LAK, a meta-GGA functional, with spin. DFT starts from a learned potential's guess (PET-MAD or PET-OMat) where that lies near the starting structure, and from the starting structure too where the guess goes far. A few collinear magnetic orders are tried wherever a moment survives, and the relaxation keeps the starting symmetry unless such an order lowers it. All this is at 0 K, for perfectly ordered crystals, without zero-point energy, spin–orbit coupling, a Hubbard U or long-range dispersion forces. VASP gives the energies, forces and stresses, and our own optimiser moves the atoms and the cell, with the stress corrected for the finite cutoff."}, "structure": {"cell": {"a": 3.769, "c": 6.315}, "sites": [["Gd", "2a", 0, 0, 0], ["C", "4e", 0, 0, 0.3974]], "relaxed_in": "LAK", "starting_structure": "a calculated one from the Materials Project", "before_relaxation": {"space_group": "I4/mmm", "cell": {"a": 3.723, "c": 6.265}, "sites": [["Gd", "2a", 0, 0, 0], ["C", "4e", 0, 0, 0.3968]]}}, "values": {"volume_Å3_per_atom": 14.95, "density_g_per_cm3": 6.71, "formation_energy_eV_per_atom": -0.191, "band_gap_eV": 0.0, "magnetic_order": "antiferromagnetic", "net_spin_moment_μB_per_formula_unit": 0.0, "largest_atomic_spin_moment_μB": 6.98}, "notes_on_the_results": {"notes": ["Relaxed GdC₂: space group I4/mmm, 3 atoms in the primitive cell, 14.95 Å³ per atom, 6.71 g/cm³", "Neighbours: Gd has 10 C (2 at 2.51 and 8 at 2.74 Å) and 4 Gd at 3.77 Å. C has 1 C at 1.30 Å and 5 Gd (1 at 2.51 and 4 at 2.74 Å).", "Formation energy: −0.191 eV per atom, from ferromagnetic hcp Gd (space group P6_3/mmc) and graphite (space group P6_3/mmc).", "Magnetism: antiferromagnetic, with no net moment. Spins are parallel out to 3.77 Å, and opposed in all of the Gd–Gd pairs at 4.13 Å and in none at 5.33 Å. The spins form alternating (001) layers, 3.2 Å apart. The moments within atomic spheres, whose radii are about 0.4 of each atom's shortest bond and so grow with it, are Gd ±6.98 μB.", "This is the lowest state found from eight collinear starts. On the structure relaxed from parallel spins, rougher runs with fewer k-points give the states these energies in meV per Gd, by the share of Gd–Gd pairs that are opposed: this order (none at 3.77 Å, all at 4.13 Å and none at 6.32 Å), −12.8; half at 3.77 Å, half at 4.13 Å and all at 6.32 Å, −9.8; half at 3.77 Å, half at 4.13 Å and none at 6.32 Å, −7.3; none at 3.77 Å, half at 4.13 Å and all at 6.32 Å, −3.6; all at 3.77 Å, half at 4.13 Å and none at 6.32 Å, −0.8; parallel, 0. With the full k-points, and relaxed only where that promised a gain, this state lies 13.1 meV per Gd below parallel spins. Relaxing this order promised next to no gain, so its structure is the one to which the parallel start relaxed. The list leaves out further states, from −1.4 up.", "Band gap (LAK): none, so it is a metal. The density of states at the Fermi level, averaged over about 0.1 eV, is 0.26 per eV per atom."]}, "run_times": {"this_calculation": ["VASP, LAK single point, 10 runs (spin-polarised, light settings): from 40 s (3 atoms, 5×5×5 k-mesh) to 11 min (12 atoms, 180 k-points) on 4 vCPUs (AMD EPYC), summing to 52 min.", "VASP, LAK single point (6 atoms, 1,176 k-points, spin-polarised): 4.8 min on 16 vCPUs (AMD EPYC).", "The learned potential PET-OMat, finite-difference Hessian to precondition DFT's relaxation, 3 runs (3 atoms): 9 to 13 s each on 4 vCPUs (Intel Xeon), summing to 33 s.", "VASP, LAK relaxation (3 atoms, 432 k-points, spin-polarised, 3 steps): 4.0 min on 4 vCPUs (AMD EPYC).", "VASP, LAK relaxation, 2 runs (3 atoms, spin-polarised, 3 steps): 4.0 min (2,400 k-points) and 4.6 min (2,352 k-points) on 16 vCPUs.", "VASP, LAK single point with band energies (6 atoms, 1,176 k-points, bands at 144 k-points, spin-polarised): 4.6 min on 16 vCPUs (Intel Xeon).", "Together these used 8.6 vCPU-hours."]}}